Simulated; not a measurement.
{"formula": "Li4Cr3VO8", "space_group": "P2/m", "property": "relaxed structure and formation energy", "method": {"name": "r²SCAN+U (U = 1 eV on Cr and 1 eV on V)", "program": "dft", "known_error": "On oxides and halides with a U in our tests, it missed measured formation enthalpies by 0.03 eV per atom and volumes by 1% on average. Its competing phases and elements may have used any of our builds. Put on one zero, their energies agreed within 0.13 meV per atom in nine of ten, but about one magnetic run in fifty ended in another state."}, "notes": ["A learned potential took the relaxation's first steps, and DFT finished it. No distortion of lower symmetry was looked for, except any that an order of spins or orbitals brings, so the crystal may be unstable against one.", "The hull is built from a list of measured and predicted phases of these elements, in the same method. Most of those were relaxed by a learned potential and then loosely by DFT, which in a few left the potential's cell as it was.", "The energies of the metals with a U, and of O₂, F₂ and Cl₂, each have a shift that is fitted to measured formation enthalpies.", "A label such as Li1 counts that element's sites, in the structure's order.", "The formation energy is relative to bcc Li, Cr's fitted energy, V's fitted energy and O₂'s fitted energy.", "The relaxed crystal is itself among the listed phases, one from the Materials Project.", "In our tests on oxides, the gap in r²SCAN with a U missed measured ones by 0.5 eV on average, and was about as often too wide as too narrow.", "r²SCAN+U can choose the wrong magnetic order, or give one to a crystal that really has none."], "caution": "Some of these results are doubtful; see the notes after them.", "structure": {"cell": {"a": 5.035, "b": 5.824, "c": 5.088, "beta": 109.35}, "sites": [["Li", "1a", 0, 0, 0], ["Li", "1b", 0, 0.5, 0], ["Li", "2j", 0.5, 0.2463, 0], ["Cr", "1g", 0.5, 0, 0.5], ["Cr", "2k", 0, 0.2494, 0.5], ["V", "1h", 0.5, 0.5, 0.5], ["O", "2m", 0.2438, 0, 0.7266], ["O", "2n", 0.2359, 0.5, 0.7294], ["O", "4o", 0.2571, 0.2477, 0.2724]], "relaxed_in": "r²SCAN+U (U = 1 eV on Cr and 1 eV on V)", "before_relaxation": {"source": "a calculated one from the Materials Project", "space_group": "P2/m", "cell": {"a": 5.141, "b": 5.93, "c": 5.162, "beta": 109.51}, "sites": [["Li", "1a", 0, 0, 0], ["Li", "1b", 0, 0.5, 0], ["Li", "2j", 0.5, 0.2477, 0], ["Cr", "1g", 0.5, 0, 0.5], ["Cr", "2k", 0, 0.251, 0.5], ["V", "1h", 0.5, 0.5, 0.5], ["O", "2m", 0.2424, 0, 0.7231], ["O", "2n", 0.2385, 0.5, 0.7306], ["O", "4o", 0.2565, 0.2482, 0.2724]]}}, "values": {"formation_energy_eV_per_atom": -2.423, "energy_above_hull_meV_per_atom": 5, "band_gap_eV": 1.62, "density_g_per_cm3": 4.28, "volume_Å3_per_atom": 8.8, "magnetic_order": "antiferromagnetic", "kind_of_order_is_decided_in_this_method": false, "net_moment_μB_per_formula_unit": 0.0, "dimensions_of_bonding": 3, "is_polar": false, "nearest_neighbours_Å": {"Cr–O": 1.99, "V–O": 2.01, "Li–O": 2.1}, "neighbours": {"Li1, Li2 and Li3": "6 O at 2.10 to 2.15 Å [LiO₆ octahedron, angles 86 to 95°]", "Cr1 and Cr2": "6 O at 1.99 to 2.00 Å [CrO₆ octahedron, angles 86 to 93°]", "V": "6 O (4 at 2.01 and 2 at 2.04 Å) [VO₆ octahedron, angles 86 to 94°]", "O1": "3 Cr (1 at 1.99 and 2 at 2.00 Å) and 3 Li (2 at 2.11 and 1 at 2.14 Å)", "O2 and O3": "2 Cr at 2.00 Å, 1 V at 2.01 to 2.04 Å and 3 Li at 2.10 to 2.15 Å"}, "shortest_distances_of_other_pairs_Å": {"Li–Li": 2.87, "Cr–Cr": 2.9, "Cr–V": 2.91, "Li–Cr": 2.92, "Li–V": 2.93}, "lowest_mixture_of_other_formulas": [{"formula": "LiCrO2", "space_group": "R-3m", "share_of_atoms": 0.75, "formation_energy_eV_per_atom": -2.41, "structure_is_from": "the Materials Project"}, {"formula": "LiVO2", "space_group": "R-3m", "share_of_atoms": 0.25, "formation_energy_eV_per_atom": -2.481, "structure_is_from": "the Materials Project"}], "energy_above_that_mixture_meV_per_atom": 5}, "notes_on_the_results": {"notes": ["Through its 6 O, Li1 shares edges with 6 Li and 6 Cr, and corners with 2 Cr and 4 V. Through its 6 O, Li2 shares edges with 6 Li, 4 Cr and 2 V, and corners with 4 Cr and 2 V. Through its 6 O, Li3 shares edges with 6 Li, 4 Cr and 2 V, and corners with 6 Cr. Through its 6 O, each Cr shares edges with 6 Li, 4 Cr and 2 V, and corners with 6 Li. Through its 6 O, V shares edges with 6 Li and 6 Cr, and corners with 6 Li.", "Another structure of this formula, one from the Materials Project in space group P-1, lies 2 meV per atom below the crystal, which counts as a tie, and has nearly the same volume.", "The magnetic order is undecided, since the lowest states are too close to rank with confidence.", "The gap depends on the order: in r²SCAN+U and on the same k-points, another state, with a net moment of 1.0 μB per formula unit, has a gap that is 0.28 eV narrower.", "In its magnetic order, a distortion shifts atoms by up to 0.02 Å, which is averaged out in the structure that is given.", "Occupations of the d shells' natural orbitals, out of 1 for each spin, with U = 1 eV on Cr and 1 eV on V: Cr1, majority 0.99 × 2, 0.98, 0.31 × 2 and minority 0.24 × 2, 0.11, 0.10 × 2; Cr2, majority 0.99 × 2, 0.98, 0.31 × 2 and minority 0.25, 0.24, 0.11, 0.10 × 2; V, majority 0.98 × 2, 0.26, 0.25, 0.13 and minority 0.23, 0.22, 0.11, 0.09 × 2.", "The electrons with a U may settle in several states, and this is the lowest that a search found in this cell.", "Whether the band gap is direct is left open, since the calculated cell, of 32 atoms, is nearly 8 copies of a smaller one, whose bands it folds together."]}, "run_times": {"relaxation_and_ground_state": ["The learned potential PET-OMat, first guess at the structure, which DFT may not use (16 atoms): 12 s on 4 vCPUs (Intel Xeon).", "r²SCAN+U single point, 26 runs: from 12 s (16 atoms, 40 k-points, light settings) to 53 s (32 atoms, 24 k-points, spin-polarised, light settings) on 4 vCPUs (Intel Xeon), summing to 13 min.", "r²SCAN+U single point, 13 runs (spin-polarised): from 8 s (32 atoms, 20 k-points, light settings) to 55 s (16 atoms, 320 k-points) on 16 vCPUs, summing to 5.5 min.", "r²SCAN+U search for the lowest filling of the orbitals, 2 runs (spin-polarised, light settings): 38 s (32 atoms, 12 k-points) and 1.7 min (16 atoms, 20 k-points) on 4 vCPUs (Intel Xeon).", "r²SCAN+U relaxation, 7 runs (spin-polarised): from 15 s (16 atoms, 60 k-points, 6 steps) to 86 s (32 atoms, 36 k-points, 11 steps) on 16 vCPUs, summing to 5.0 min.", "r²SCAN+U single point with band energies, 2 runs (32 atoms, 160 k-points, spin-polarised): 34 s (bands at 5 k-points) and 2.4 min (bands at 78 k-points) on 16 vCPUs (Intel Xeon).", "Together these used 4.6 vCPU-hours."]}}